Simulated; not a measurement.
{"formula": "Ba3SrY2Sb2O12", "space_group": "R3", "property": "infrared spectrum", "method": {"name": "r²SCAN, from the harmonic vibrations at Γ and the Born charges", "program": "dft", "known_error": "In our tests of r²SCAN on 200 measured infrared and Raman lines of 41 crystals, half of the frequencies were within 1.6% and nine in ten within 7%, soft ones worst, but no intensity was compared with a measurement."}, "notes": ["By symmetry, the optical modes are 19A + 19E, seen in both Raman and infrared spectra.", "Only a few kinds of bond are examined in naming a mode's motion, so it may also stretch others.", "The lines are at their harmonic, transverse frequencies. Stability away from Γ wasn't calculated. Intensities are areas, averaged over directions and for a mole of the formula as it's written. A relative one has the largest as 100. Brackets give the direction of the field that is absorbed. Only the main shares of the kinetic energy are given.", "The values leave out spin–orbit coupling.", "The remaining notes are on the crystal's structure and ground state.", "The gap in r²SCAN is typically 20 to 30% too narrow, by our tests."], "structure": {"cell": {"a": 5.944, "c": 28.988}, "sites": [["Ba", "3a", 0, 0, 0], ["Ba", "3a", 0, 0, 0.2497], ["Ba", "3a", 0, 0, 0.4997], ["Sr", "3a", 0, 0, 0.7484], ["Y", "3a", 0, 0, 0.3754], ["Y", "3a", 0, 0, 0.874], ["Sb", "3a", 0, 0, 0.1241], ["Sb", "3a", 0, 0, 0.6252], ["O", "9b", 0.0187, 0.5349, 0.2522], ["O", "9b", 0.0213, 0.5629, 0.7515], ["O", "9b", 0.1404, 0.3517, 0.8301], ["O", "9b", 0.1499, 0.3545, 0.3319]], "relaxed_in": "r²SCAN", "starting_structure": "a calculated one from the Materials Project"}, "values": {"infrared_active_lines": 38, "strongest_line_cm-1": 614, "its_intensity_km_per_mol": 3544, "total_intensity_km_per_mol": 16505, "highest_polar_longitudinal_frequency_cm-1": 756, "lines": [{"frequency_cm-1": 35, "symmetry": "E (⊥ c)", "relative_intensity": 0, "raman_active": true, "kinetic_energy": "O 91%"}, {"frequency_cm-1": 78, "symmetry": "A (∥ c)", "relative_intensity": 8, "raman_active": true, "kinetic_energy": "Sr 84%"}, {"frequency_cm-1": 87, "symmetry": "E (⊥ c)", "relative_intensity": 0, "raman_active": true, "kinetic_energy": "Ba 71%"}, {"frequency_cm-1": 94, "symmetry": "E (⊥ c)", "relative_intensity": 0, "raman_active": true, "kinetic_energy": "Ba 62%, Sr 25%"}, {"frequency_cm-1": 96, "symmetry": "A (∥ c)", "relative_intensity": 2, "raman_active": true, "kinetic_energy": "Ba 86%"}, {"frequency_cm-1": 99, "symmetry": "A (∥ c)", "relative_intensity": 0, "raman_active": true, "kinetic_energy": "Ba 95%"}, {"frequency_cm-1": 114, "symmetry": "A (∥ c)", "relative_intensity": 12, "raman_active": true, "kinetic_energy": "Ba 67%, O 15%"}, {"frequency_cm-1": 115, "symmetry": "E (⊥ c)", "relative_intensity": 4, "raman_active": true, "kinetic_energy": "Ba 47%, Sr 42%"}, {"frequency_cm-1": 124, "symmetry": "E (⊥ c)", "relative_intensity": 31, "raman_active": true, "kinetic_energy": "Ba 51%, O 20%, Sb 17%"}, {"frequency_cm-1": 133, "symmetry": "A (∥ c)", "relative_intensity": 0, "raman_active": true, "kinetic_energy": "O 99%"}, {"frequency_cm-1": 139, "symmetry": "E (⊥ c)", "relative_intensity": 0, "raman_active": true, "kinetic_energy": "O 76%, Ba 17%"}, {"frequency_cm-1": 155, "symmetry": "E (⊥ c)", "relative_intensity": 0, "raman_active": true, "kinetic_energy": "O 50%, Sb 38%"}, {"frequency_cm-1": 172, "symmetry": "A (∥ c)", "relative_intensity": 0, "raman_active": true, "kinetic_energy": "O 93%"}, {"frequency_cm-1": 193, "symmetry": "A (∥ c)", "relative_intensity": 0, "raman_active": true, "kinetic_energy": "Sb 71%, O 27%"}, {"frequency_cm-1": 220, "symmetry": "A (∥ c)", "relative_intensity": 0, "raman_active": true, "kinetic_energy": "Y 78%"}, {"frequency_cm-1": 224, "symmetry": "E (⊥ c)", "relative_intensity": 7, "raman_active": true, "kinetic_energy": "Y 78%, O 17%"}, {"frequency_cm-1": 229, "symmetry": "A (∥ c)", "relative_intensity": 37, "raman_active": true, "kinetic_energy": "Y 68%, O 28%"}, {"frequency_cm-1": 231, "symmetry": "E (⊥ c)", "relative_intensity": 51, "raman_active": true, "kinetic_energy": "Y 53%, O 43%"}, {"frequency_cm-1": 240, "symmetry": "E (⊥ c)", "relative_intensity": 24, "raman_active": true, "kinetic_energy": "O 79%, Y 18%"}, {"frequency_cm-1": 246, "symmetry": "A (∥ c)", "relative_intensity": 0, "raman_active": true, "kinetic_energy": "O 97%"}, {"frequency_cm-1": 270, "symmetry": "A (∥ c)", "relative_intensity": 2, "raman_active": true, "kinetic_energy": "O 99%"}, {"frequency_cm-1": 273, "symmetry": "E (⊥ c)", "relative_intensity": 0, "raman_active": true, "kinetic_energy": "O 86%"}, {"frequency_cm-1": 324, "symmetry": "A (∥ c)", "relative_intensity": 32, "raman_active": true, "kinetic_energy": "Sb 55%, O 37%"}, {"frequency_cm-1": 330, "symmetry": "E (⊥ c)", "relative_intensity": 79, "raman_active": true, "kinetic_energy": "Sb 49%, O 44%"}, {"frequency_cm-1": 344, "symmetry": "E (⊥ c)", "relative_intensity": 2, "raman_active": true, "kinetic_energy": "O 68%, Sb 30%"}, {"frequency_cm-1": 359, "symmetry": "E (⊥ c)", "relative_intensity": 1, "raman_active": true, "kinetic_energy": "O 98%"}, {"frequency_cm-1": 371, "symmetry": "A (∥ c)", "relative_intensity": 0, "raman_active": true, "kinetic_energy": "O 99%"}, {"frequency_cm-1": 382, "symmetry": "E (⊥ c)", "relative_intensity": 0, "raman_active": true, "kinetic_energy": "O 99%"}, {"frequency_cm-1": 405, "symmetry": "A (∥ c)", "relative_intensity": 0, "raman_active": true, "kinetic_energy": "O 92%"}, {"frequency_cm-1": 421, "symmetry": "A (∥ c)", "relative_intensity": 0, "raman_active": true, "kinetic_energy": "O 85%"}, {"frequency_cm-1": 550, "symmetry": "E (⊥ c)", "relative_intensity": 1, "raman_active": true, "kinetic_energy": "O 99%", "motion": "stretches Sb–O"}, {"frequency_cm-1": 566, "symmetry": "E (⊥ c)", "relative_intensity": 0, "raman_active": true, "kinetic_energy": "O 100%", "motion": "stretches Sb–O"}, {"frequency_cm-1": 609, "symmetry": "A (∥ c)", "relative_intensity": 58, "raman_active": true, "kinetic_energy": "O 94%", "motion": "stretches Sb–O"}, {"frequency_cm-1": 614, "symmetry": "E (⊥ c)", "relative_intensity": 100, "raman_active": true, "kinetic_energy": "O 94%", "motion": "stretches Sb–O"}, {"frequency_cm-1": 623, "symmetry": "E (⊥ c)", "relative_intensity": 11, "raman_active": true, "kinetic_energy": "O 95%", "motion": "stretches Sb–O"}, {"frequency_cm-1": 731, "symmetry": "A (∥ c)", "relative_intensity": 0, "raman_active": true, "kinetic_energy": "O 97%", "motion": "stretches Sb–O"}, {"frequency_cm-1": 745, "symmetry": "A (∥ c)", "relative_intensity": 0, "raman_active": true, "kinetic_energy": "O 93%", "motion": "stretches Sb–O"}, {"frequency_cm-1": 756, "symmetry": "A (∥ c)", "relative_intensity": 0, "raman_active": true, "kinetic_energy": "O 100%", "motion": "stretches Sb–O"}]}, "ground_state": {"method": "r²SCAN", "program": "dft", "energy_above_hull_meV_per_atom": 9, "magnetic_order": "none"}, "notes_on_the_results": {"notes": ["The Born charges, as means over directions and each element's atoms, are 2.69 for Ba, 2.55 for Sr, 4.18 for Y, 4.88 for Sb and −2.40 for O. A line's dipole needn't follow from the mean Born charges, since their principal values run from −3.32 to −1.83 for O.", "The remaining notes are on the crystal's structure and ground state.", "The crystal's relaxation began in space group P1 with 20 atoms in the primitive cell, and ended within 0.03 Å of the higher symmetry of space group R3."]}, "run_times": {"this_property": ["r²SCAN DFPT Γ-point phonons, permittivity and Born charges with their ground state (20 atoms, 32 k-points, further k-points of its own for the field's response): 84 s on 16 vCPUs (AMD EPYC)."]}}